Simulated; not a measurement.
{"formula": "MgMn3F8", "space_group": "Pm-3m", "property": "Bader charges", "method": {"name": "r²SCAN+U (U = 1.7 eV on Mn), with Bader's analysis of the density", "program": "our DFT code", "known_error": "In our tests on over 100 crystals, our DFT code's and VASP's mean charges of an element differed by 0.01 e in the median, and by about 0.3 e at most, in perchlorates, where our DFT code's match a calculation with all the electrons."}, "notes": ["A Bader charge is not an oxidation state: in a salt it's usually smaller, and in an alloy it also counts how the atoms share the space.", "Our own script averages the atoms' charges, and gives any maximum of the density on a bond between two like atoms of a non-metal or metalloid to those atoms.", "The remaining notes are on the crystal's structure and ground state.", "In our tests on five chlorides and bromides, the gap in r²SCAN with a U was up to 1.5 eV too narrow. We have tested no fluoride, whose gap may be several eV too narrow.", "r²SCAN+U can choose the wrong magnetic order, or give one to a crystal that really has none."], "caution": "The crystal's structure or ground state is in some doubt; see the notes after the results.", "values": {"mean_charges_e": {"Mg": 1.82, "Mn": 1.67, "F": -0.85}, "mean_basin_volumes_Å3": {"Mg": 4.9, "Mn": 9.7, "F": 12.5}}, "structure": {"cell": {"a": 5.117}, "sites": [["Mg", "1a", 0, 0, 0], ["Mn", "3c", 0, 0.5, 0.5], ["F", "8g", 0.2451, 0.2451, 0.2451]], "relaxed_in": "r²SCAN+U (U = 1.7 eV on Mn)", "starting_structure": "a calculated one from the Alexandria database"}, "ground_state": {"method": "r²SCAN+U", "program": "our DFT code", "energy_above_hull_meV_per_atom": 68, "magnetic_order": "antiferromagnetic", "kind_of_order_is_decided_in_this_method": false}, "notes_on_the_results": {"notes": ["The remaining notes are on the crystal's structure and ground state.", "The magnetic order is undecided, since the lowest states are too close to rank with confidence.", "The gap depends on the order: in r²SCAN+U and on the same k-points, another state, with a net moment of 5.0 μB per formula unit, has a gap that is 0.19 eV narrower."]}, "run_times": {"this_property": ["Our DFT code, r²SCAN+U single point with Bader charges (24 atoms, 216 k-points, spin-polarised): 47 s on 16 vCPUs (AMD EPYC)."]}}